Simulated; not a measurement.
{"formula": "NiS2", "space_group": "Pa-3", "property": "the elastic constants, and the bulk, shear and Young's moduli", "method": {"name": "small strains, starting from the crystal as relaxed in PBE+D3", "program": "our DFT code", "run_in": "PBE+D3", "as_run": ["Our DFT code strained the relaxed crystal, in PBE+D3."], "in_general": "The cell is strained slightly along each independent direction, its atoms are relaxed, and the elastic constants are read from the stresses, in the ground state's own method and magnetic order. The moduli are Hill's means for a dense polycrystal at 0 K. They say how a perfect crystal gives at first, and nothing of when it yields or breaks. Our DFT code, VASP or ABINIT gives the forces and stresses, and our own scripts fit the constants to them. Outside our DFT code they also relax the atoms, and they correct VASP's stress for its cutoff.", "caveats": ["The ground state's runs didn't search the filling of the open d or f shell, so a state of lower energy, perhaps with a gap, may have been missed."]}, "notes": ["Our DFT code strained the relaxed crystal, in PBE+D3."], "caution": "Some of these results are doubtful; see the notes after them.", "structure": {"cell": {"a": 5.559}, "sites": [["Ni", "4a", 0, 0, 0], ["S", "8c", 0.3917, 0.3917, 0.3917]], "relaxed_in": "PBE+D3", "starting_structure": "a measured one from the Crystallography Open Database"}, "values": {"bulk_modulus_in_GPa": 109, "shear_modulus_in_GPa": 56, "Young's_modulus_in_GPa": 143}, "notes_on_the_results": {"notes": ["Elastic constants in GPa (atoms relaxed under strains of about 2%, averaged over magnetic domains): C₁₁ = 176, C₁₂ = 75.1, C₄₄ = 59.7.", "A polycrystal, by Hill's mean: bulk modulus 109 GPa, shear modulus 55.7 GPa, Young's modulus 143 GPa, Poisson's ratio 0.28."], "on_the_method": {"caveats": ["D3's coefficients change steeply with this crystal's size, which may have given it a false cell, energy, modulus or magnetic order."]}}, "run_times": {"this_calculation": ["Our DFT code, PBE+D3 relaxation in a fixed cell for the elastic constants, 7 runs (12 atoms, 12×12×12 k-mesh, spin-polarised): from 1.9 min (3 steps) to 9.1 min (4 steps) on 16 vCPUs (AMD EPYC), summing to 36 min."]}}